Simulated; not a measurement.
{"formula": "In3S4", "space_group": "R-3m", "property": "one free layer's structure and bands, and the energy to peel it off the crystal", "method": {"name": "r²SCAN+rVV10", "program": "dft", "known_error": "In our tests its exfoliation energies lay within the wide scatter of measurements for three crystals and 35% under the one measurement for a fourth, and of gapless layers only graphene has been compared, whose work function it put 0.3 eV too low."}, "notes": ["The layer's values leave out spin–orbit coupling.", "The shortest contact between the crystal's layers is S–S.", "The layer was relaxed with about 14 Å of vacuum between its images, keeping its symmetry, and wasn't tested for distortions or unstable vibrations. Its cell is converged to about 0.3% by its stress, with any steps made between relaxations in fixed cells.", "The space group and the ground state are the bulk crystal's, as are the sizes of the errors in the later notes, though their warnings about the method hold for the layer too."], "caution": "Some of these results are doubtful; see the notes after them.", "values": {"exfoliation_energy_meV_per_Å2": 17.6, "exfoliation_energy_meV_per_atom": 32, "exfoliation_energy_from_a_better_stacking_meV_per_Å2": 18.3, "layer_band_gap_eV": 0.0, "layer_states_at_fermi_level_per_eV_per_atom": 0.14, "layer_work_function_eV": 5.25, "layer_magnetic_order": "none", "layer_thickness_between_outermost_nuclei_Å": 9.22, "layer_strain_when_freed_percent": -0.1, "layer_spacing_in_the_crystal_Å": 12.17, "shortest_contact_between_layers_Å": 3.71}, "structure": {"free_layer": {"layer_group_in_its_standard_setting": "p-3m1", "cell": {"a": 3.835, "b": 3.835, "gamma": 120.0}, "columns": ["element", "x", "y", "height_Å"], "atoms": [["In", 0.6667, 0.3333, -3.41], ["In", 0.0, 0.0, 0.0], ["In", 0.3333, 0.6667, 3.41], ["S", 0.0, 0.0, -4.608], ["S", 0.3333, 0.6667, -1.558], ["S", 0.6667, 0.3333, 1.558], ["S", 0.0, 0.0, 4.608]], "relaxed_in": "r²SCAN+rVV10"}, "bulk_crystal": {"cell": {"a": 3.841, "c": 36.497}, "sites": [["In", "3a", 0, 0, 0], ["In", "6c", 0, 0, 0.4266], ["S", "6c", 0, 0, 0.126], ["S", "6c", 0, 0, 0.2908]], "relaxed_in": "r²SCAN+rVV10", "starting_structure": "a calculated one from the Alexandria database"}}, "ground_state": {"method": "r²SCAN+rVV10", "program": "dft", "energy_above_hull_meV_per_atom": 44, "magnetic_order": "none"}, "notes_on_the_results": {"notes": ["By an estimate from runs of rigid layers, the crystal would gain 0.7 meV/Å² by sliding its layers to another stacking.", "The remaining notes are on the crystal's structure and ground state.", "Learned potentials relaxed some other structures of this formula and put them higher, and DFT didn't calculate them, so one may still be lower."]}, "run_times": {"this_property": ["r²SCAN+rVV10 single point, 5 runs (7 atoms, 1,350 k-points): 11 to 25 s each on 16 vCPUs (AMD EPYC), summing to 72 s.", "r²SCAN+rVV10 single point, 2 runs (7 atoms, 225 k-points, cell with vacuum): 11 to 12 s each on 4 vCPUs (AMD EPYC).", "r²SCAN+rVV10 relaxation in a fixed cell, 3 runs (7 atoms, 225 k-points, cell with vacuum): from 7 s (2 steps) to 11 s (5 steps) on 16 vCPUs (AMD EPYC), summing to 26 s.", "r²SCAN+rVV10 single point with band energies (7 atoms, 225 k-points, bands at 121 k-points, cell with vacuum): 12 s on 16 vCPUs (AMD EPYC).", "Together these used 31 vCPU-minutes."]}}